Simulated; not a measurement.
{"formula": "YGaO3", "space_group": "P6_3/mmc", "property": "elastic stiffness", "method": {"name": "r²SCAN, from the stresses under strains of about 1% with the atoms relaxed, at 0 K", "program": "dft", "known_error": "In our tests of r²SCAN on semiconductors and insulators without moments, the bulk modulus was typically 6% from the measured one (167 crystals), and the shear modulus 4%, mostly too high (57)."}, "notes": ["The constants are the independent ones, in Voigt's notation, with x along a and y in the plane of a and b.", "The first three moduli are a polycrystal's, as Hill's means of Reuss's and Voigt's bounds, and they give the sound speeds and the Debye temperature. The hydrostatic bulk modulus is a single crystal's, in the limit of zero pressure. The minimum conductivity is Cahill's estimate of what vibrations alone would carry in the same solid fully disordered, at high temperature, and isn't the crystal's.", "An elastically stable crystal can still have unstable vibrations.", "The remaining notes are on the crystal's structure and ground state.", "Another structure of this formula, one from the Materials Project in space group P6_3cm, lies 18 meV per atom below the crystal.", "The gap in r²SCAN is typically 20 to 30% too narrow, by our tests."], "caution": "The crystal's structure or ground state is in some doubt; see the notes after the results.", "values": {"bulk_modulus_GPa": 180, "shear_modulus_GPa": 77.5, "young_modulus_GPa": 203, "poisson_ratio": 0.31, "elastically_stable": true, "elastic_constants_GPa": {"C11": 256, "C12": 122, "C13": 152, "C33": 260, "C44": 113}, "density_g_per_cm3": 5.55, "hydrostatic_bulk_modulus_GPa": 179, "bulk_modulus_bounds_GPa": [179, 180], "shear_modulus_bounds_GPa": [73.3, 81.7], "universal_anisotropy_index": 0.58, "bulk_over_shear_modulus": 2.32, "young_moduli_along_x_y_z_GPa": [161, 161, 138], "linear_compressibilities_along_x_y_z_per_TPa": [2.08, 2.08, 1.41], "longitudinal_sound_speed_km_per_s": 7.14, "transverse_sound_speed_km_per_s": 3.74, "mean_sound_speed_km_per_s": 4.18, "debye_temperature_K": 538, "minimum_lattice_thermal_conductivity_W_per_m_K": 1.5}, "structure": {"cell": {"a": 3.52, "c": 11.52}, "sites": [["Y", "2a", 0, 0, 0], ["Ga", "2c", "1/3", "2/3", 0.25], ["O", "2b", 0, 0, 0.25], ["O", "4f", "1/3", "2/3", 0.0871]], "relaxed_in": "r²SCAN", "starting_structure": "a calculated one from the Alexandria database"}, "ground_state": {"method": "r²SCAN", "program": "dft", "energy_above_hull_meV_per_atom": 56, "magnetic_order": "none"}, "notes_on_the_results": {"notes": ["The remaining notes are on the crystal's structure and ground state.", "Another structure of this formula, one built by analogy in space group Pnma, lies 25 meV per atom below the crystal."]}, "run_times": {"this_property": ["r²SCAN relaxation in a fixed cell for the elastic constants, 2 runs (10 atoms, 192 k-points, 3 steps): 11 s each on 4 vCPUs (AMD EPYC).", "r²SCAN relaxation in a fixed cell for the elastic constants, 2 runs (10 atoms, 192 k-points, 4 steps): 8 to 10 s each on 16 vCPUs (AMD EPYC).", "Together these used 6.3 vCPU-minutes."]}}